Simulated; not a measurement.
{"material": "amorphous SiO₂/largely crystalline HfO₂ with an oxide layer of 50% Al and 50% Ca, at 3.6×10¹⁴ cations/cm²", "family": "thinner and thicker dipole layers between amorphous silica and largely crystalline hafnia", "design": {"dopant": "Al", "codopant": "Ca", "share": 50, "cations": 4}, "added_cations_1e14_per_cm2": {"Al": 1.81, "Ca": 1.81}, "method": "Learned potentials made this structure. NEP89 quenched the two films, and PET-MAD relaxed them, and then, with every mass set to 25 u, melted the middle of the stack at 5000 K, held it at 3200 K for 4.5 ps, cooled it to 1400 K in 9 ps and then to 100 K, and relaxed it. r²SCAN at 500 eV (PAW, Γ point, dipole correction) then relaxed it for up to 12 steps, towards 0.12 eV/Å. Atoms tagged 0 stayed where the potentials put them, and those tagged 2 moved as one body. The undoped stacks' and crystalline oxides' values were calculated beforehand in the DFT code, with the same PAW files. A threshold shift is the vacuum step of a blank, which is the same stack with a layer of HfO₂, less this stack's. The blank's layer has as many cations as this one. What HSE06 adds to the blank is taken from a blank with eight. No cell was tested for whether bonds still join the silica to the hafnia.", "check_against_measurements": "At this dose the method failed its check. With La, Al and Y, mean shifts from the blank were 0.165 V off, where predicting no shift gives 0.166, though the three came out in the measured order. From the stack with no layer, which wasn't the check's zero, they were 0.05 V off. The measured values were interpolated or scaled from other doses, and the other elements and quantities are unchecked at this one. Measured with Al alone, in other stacks: +40 mV for each 10¹⁴/cm² (Suarez-Segovia et al., IEEE Electron Device Letters), and +0.12 V for 0.56 nm of its oxide (Zheng et al., IEEE Transactions on Electron Devices, 2022). No measured shift was compared for Ca.", "limits": "There is no silicon channel, gate metal or fixed charge, and the layer was put at the interface by hand. The potentials have no explicit long-range electrostatics. PET-MAD's energies favour large dipoles more than r²SCAN's do, so it probably exaggerates differences between layers. The slab's free faces can set its gap. The melt's height is fixed by an assumed volume for each oxide, which the added thickness mostly repeats.", "note": "This is one small glass. Its step scatters from glass to glass by 0.6 to 1.2 V, depending on the layer, so only the mean of many is a prediction. A state's shares are as the DFT code divides it among the atoms, and another division would give other shares.", "zero_of_the_shifts": "The blank only adds HfO₂ to HfO₂, which should shift nothing, yet its vacuum step lies 0.21 ± 0.05 V from that of the stack with no layer, for an unknown cause. So the zero of these shifts is unsure by about that much, and those from the blank were mostly more negative than the measured ones.", "threshold_shift_of_all_cells_V": {"mean": -0.305, "standard_error": 0.076, "cells": 128, "mean_from_the_stack_with_no_layer": -0.091}, "r2SCAN": {"vacuum_step_hafnia_less_silica_eV": -0.848, "slab_gap_eV": 4.208, "highest_filled_state_shares": {"O": 0.94, "Si": 0.04, "Hf": 0.01, "Al": 0.0, "Ca": 0.01}, "lowest_empty_state_shares": {"O": 0.4, "Si": 0.0, "Hf": 0.6, "Al": 0.0, "Ca": 0.0}, "threshold_shift_V": -0.684, "largest_force_left_eV_per_angstrom": 0.071, "dopants": {"Al": {"effective_coordination_number": 3.63, "oxygen_bond_angstrom": 1.774, "share_of_its_oxygens_on_Si": 0.62, "share_of_its_oxygens_on_Hf": 0.5}, "Ca": {"effective_coordination_number": 5.07, "oxygen_bond_angstrom": 2.352, "share_of_its_oxygens_on_Si": 0.45, "share_of_its_oxygens_on_Hf": 0.73}}, "Si_O_Si_bridges": 40, "oxygens_on_one_Si": 17, "O_O_bonds": 0}, "structure_from_the_learned_potentials": {"cell_angstrom": [10.5, 10.5, 28.0], "elements": "O O O O O O Si O Si Si Si O O O O O Si Si Si O O O O O O Si Si Si O O O Si O O O O Si O O O O Si O O O O Si Si O O Si Si O O Si O O O O O Si Si Si Si O O O Si O O O Si O O Hf O O Hf Hf Hf O O O Hf O O O O Hf O O O Hf O O Hf O O O O Hf O Hf O O Hf O O O O O O Hf Hf Hf O Hf Hf O O O Hf Hf O Hf O O O Hf O Hf O O O O O O O O Hf Hf O O Hf O O O Al Ca Al Ca O O", "tags": "010001100100101110101101100111011110100001101111011100001100000110101010222211121121122122122121222111221222211122111111122211121211212121222211111111111", "positions_angstrom": [[2.609, 7.785, 8.508], [7.619, 6.843, 14.028], [5.663, 5.964, 8.725], [4.306, 8.141, 6.56], [8.296, 1.01, 6.397], [8.261, 8.675, 12.388], [8.719, 5.615, 10.936], [8.242, 5.737, 7.72], [5.286, 4.387, 8.659], [10.305, 0.898, 17.024], [10.488, 8.053, 6.674], [6.395, 3.799, 7.65], [4.663, 9.576, 16.706], [2.153, 3.563, 5.94], [5.351, 3.875, 10.186], [1.257, 9.893, 9.641], [3.76, 5.078, 13.413], [8.825, 5.439, 6.234], [1.298, 8.286, 9.316], [3.838, 4.085, 7.997], [5.273, 0.916, 10.717], [1.892, 8.231, 13.296], [0.274, 1.742, 6.23], [5.998, 2.826, 12.475], [4.92, 0.604, 13.301], [6.728, 1.001, 6.727], [0.624, 3.317, 6.474], [5.875, 1.245, 12.224], [7.908, 6.727, 9.989], [9.592, 10.462, 10.977], [6.477, 1.127, 8.355], [5.924, 0.098, 9.492], [3.192, 3.606, 13.148], [7.125, 9.696, 10.184], [5.127, 5.302, 12.505], [6.797, 8.0, 7.744], [0.446, 3.647, 9.66], [1.538, 8.068, 6.156], [9.853, 0.628, 8.425], [2.889, 5.972, 6.485], [6.051, 10.086, 6.303], [2.41, 7.442, 11.986], [0.43, 2.073, 10.148], [4.785, 4.361, 5.58], [2.121, 0.692, 12.796], [1.655, 4.243, 10.518], [5.693, 8.796, 15.65], [0.085, 0.527, 9.838], [9.567, 6.902, 5.936], [9.628, 4.549, 10.108], [8.139, 9.993, 11.461], [8.932, 7.445, 13.367], [9.976, 4.324, 5.904], [4.895, 9.647, 8.625], [7.15, 6.618, 8.538], [6.222, 2.207, 5.743], [3.821, 8.222, 11.814], [1.381, 7.507, 10.739], [7.487, 4.775, 5.471], [0.604, 3.731, 8.029], [3.409, 4.463, 6.463], [5.507, 8.925, 7.306], [6.265, 3.812, 6.029], [5.995, 4.177, 11.644], [2.538, 5.854, 12.476], [0.049, 7.833, 8.326], [7.462, 4.794, 11.557], [2.859, 7.511, 6.925], [9.481, 6.402, 12.138], [9.984, 9.557, 6.325], [7.391, 0.654, 12.296], [9.77, 0.587, 6.818], [8.771, 3.584, 20.515], [1.778, 8.836, 20.522], [7.022, 10.249, 21.0], [3.522, 1.19, 22.529], [0.616, 3.343, 13.297], [1.824, 8.612, 18.247], [3.371, 0.732, 16.98], [5.273, 2.336, 22.103], [3.354, 2.185, 18.448], [3.821, 5.764, 14.831], [3.527, 8.881, 22.48], [1.441, 1.813, 14.25], [1.92, 4.796, 16.834], [1.774, 6.114, 20.712], [7.024, 6.44, 22.524], [0.017, 4.647, 18.869], [7.023, 4.999, 20.999], [1.774, 3.586, 20.518], [1.33, 10.457, 17.531], [5.276, 3.582, 20.516], [3.523, 10.248, 21.004], [6.863, 7.354, 18.772], [8.773, 8.833, 20.518], [7.084, 5.937, 17.242], [0.025, 6.44, 22.526], [5.272, 0.862, 20.714], [7.024, 1.191, 22.525], [2.467, 9.891, 15.114], [3.422, 9.804, 13.329], [0.245, 2.178, 18.048], [8.772, 2.337, 22.1], [3.525, 3.631, 22.474], [3.52, 7.334, 18.263], [1.776, 7.585, 22.104], [1.774, 0.863, 20.714], [0.023, 1.191, 22.527], [3.525, 6.438, 22.525], [5.333, 1.62, 16.969], [8.581, 7.252, 16.896], [5.04, 8.614, 14.215], [0.023, 10.25, 21.003], [3.524, 4.999, 20.998], [8.638, 8.475, 18.406], [0.106, 0.891, 15.422], [5.254, 3.21, 18.388], [3.619, 5.812, 16.861], [7.061, 4.718, 18.892], [0.05, 7.88, 18.676], [5.628, 7.362, 16.516], [5.274, 7.586, 22.1], [1.774, 2.336, 22.102], [0.023, 8.882, 22.478], [5.174, 8.523, 18.464], [3.538, 9.898, 18.88], [1.631, 7.648, 16.402], [8.773, 0.86, 20.712], [1.789, 3.55, 18.396], [5.272, 8.834, 20.515], [7.171, 0.743, 17.214], [5.325, 4.688, 16.95], [5.274, 6.111, 20.71], [9.283, 10.236, 17.67], [7.021, 8.882, 22.475], [2.655, 2.109, 15.787], [7.024, 3.633, 22.476], [6.882, 9.926, 18.774], [0.02, 3.633, 22.473], [0.023, 5.001, 21.0], [8.774, 7.586, 22.103], [8.774, 6.112, 20.712], [8.587, 4.643, 16.819], [8.802, 3.377, 18.308], [7.07, 2.234, 18.694], [7.024, 9.677, 15.868], [8.751, 1.892, 16.801], [1.223, 8.523, 14.909], [10.448, 6.048, 16.795], [1.726, 4.1, 12.229], [6.054, 7.487, 12.586], [10.106, 7.916, 14.387], [3.566, 4.701, 18.839]]}, "structure_after_r2SCAN": {"cell_angstrom": [10.5, 10.5, 28.0], "elements": "O O O O O O Si O Si Si Si O O O O O Si Si Si O O O O O O Si Si Si O O O Si O O O O Si O O O O Si O O O O Si Si O O Si Si O O Si O O O O O Si Si Si Si O O O Si O O O Si O O Hf O O Hf Hf Hf O O O Hf O O O O Hf O O O Hf O O Hf O O O O Hf O Hf O O Hf O O O O O O Hf Hf Hf O Hf Hf O O O Hf Hf O Hf O O O Hf O Hf O O O O O O O O Hf Hf O O Hf O O O Al Ca Al Ca O O", "tags": "010001100100101110101101100111011110100001101111011100001100000110101010222211121121122122122121222111221222211122111111122211121211212121222211111111111", "positions_angstrom": [[2.609, 7.785, 8.508], [7.392, 6.783, 13.756], [5.663, 5.964, 8.725], [4.306, 8.141, 6.56], [8.296, 1.01, 6.397], [8.213, 8.644, 12.276], [8.686, 5.545, 10.914], [8.242, 5.737, 7.72], [5.286, 4.387, 8.659], [9.967, 0.531, 16.703], [10.488, 8.053, 6.674], [6.395, 3.799, 7.65], [4.478, 9.323, 16.372], [2.153, 3.563, 5.94], [5.357, 3.8, 10.148], [1.245, 9.877, 9.651], [3.714, 5.053, 13.215], [8.825, 5.439, 6.234], [1.281, 8.276, 9.301], [3.838, 4.085, 7.997], [5.224, 0.894, 10.709], [1.744, 8.187, 13.158], [0.274, 1.742, 6.23], [5.931, 2.789, 12.489], [4.826, 0.523, 13.264], [6.728, 1.001, 6.727], [0.624, 3.317, 6.474], [5.805, 1.208, 12.23], [7.846, 6.687, 10.016], [9.555, 10.481, 10.969], [6.477, 1.127, 8.355], [5.904, 0.11, 9.481], [3.216, 3.554, 12.988], [7.096, 9.695, 10.156], [5.102, 5.3, 12.346], [6.797, 8.0, 7.744], [0.428, 3.625, 9.642], [1.538, 8.068, 6.156], [9.853, 0.628, 8.425], [2.889, 5.972, 6.485], [6.051, 10.086, 6.303], [2.266, 7.369, 11.872], [0.404, 2.06, 10.148], [4.785, 4.361, 5.58], [2.015, 0.666, 12.6], [1.646, 4.192, 10.488], [5.488, 8.523, 15.312], [0.076, 0.516, 9.842], [9.567, 6.902, 5.936], [9.612, 4.529, 10.057], [8.102, 9.999, 11.433], [8.772, 7.39, 13.26], [9.976, 4.324, 5.904], [4.895, 9.647, 8.625], [7.15, 6.618, 8.538], [6.222, 2.207, 5.743], [3.611, 8.225, 11.565], [1.206, 7.415, 10.659], [7.487, 4.775, 5.471], [0.604, 3.731, 8.029], [3.409, 4.463, 6.463], [5.507, 8.925, 7.306], [6.265, 3.812, 6.029], [5.982, 4.11, 11.61], [2.476, 5.801, 12.328], [0.049, 7.833, 8.326], [7.478, 4.641, 11.5], [2.859, 7.511, 6.925], [9.429, 6.331, 12.114], [9.984, 9.557, 6.325], [7.33, 0.631, 12.286], [9.77, 0.587, 6.818], [8.442, 3.242, 20.116], [1.45, 8.492, 20.122], [6.693, 9.906, 20.601], [3.193, 0.846, 22.13], [0.556, 3.177, 13.231], [1.514, 8.279, 17.946], [3.125, 0.424, 16.771], [4.944, 1.993, 21.704], [3.124, 1.849, 18.246], [3.677, 5.721, 14.624], [3.198, 8.538, 22.081], [1.176, 1.552, 14.155], [1.59, 4.578, 16.448], [1.446, 5.771, 20.313], [6.696, 6.097, 22.125], [-0.278, 4.28, 18.443], [6.694, 4.656, 20.599], [1.445, 3.243, 20.118], [0.956, 10.082, 17.218], [4.948, 3.24, 20.117], [3.194, 9.905, 20.604], [6.56, 6.995, 18.425], [8.444, 8.49, 20.119], [6.772, 5.596, 16.858], [-0.304, 6.097, 22.127], [4.943, 0.519, 20.315], [6.695, 0.848, 22.125], [2.314, 9.901, 14.899], [3.297, 9.75, 13.093], [-0.122, 1.803, 17.738], [8.444, 1.994, 21.7], [3.196, 3.288, 22.075], [3.241, 7.036, 18.012], [1.447, 7.242, 21.705], [1.445, 0.52, 20.314], [-0.306, 0.848, 22.128], [3.197, 6.095, 22.126], [4.995, 1.373, 16.562], [8.247, 6.929, 16.512], [4.82, 8.42, 13.874], [-0.305, 9.907, 20.603], [3.195, 4.656, 20.599], [8.307, 8.132, 18.026], [-0.197, 0.44, 15.086], [4.96, 2.925, 18.013], [3.277, 5.567, 16.589], [6.747, 4.371, 18.493], [-0.276, 7.52, 18.246], [5.392, 7.111, 16.178], [4.946, 7.243, 21.701], [1.445, 1.993, 21.703], [-0.306, 8.538, 22.078], [4.914, 8.192, 18.09], [3.221, 9.606, 18.473], [1.508, 7.428, 16.072], [8.445, 0.517, 20.313], [1.502, 3.153, 17.887], [4.943, 8.491, 20.116], [6.851, 0.447, 16.832], [5.002, 4.412, 16.585], [4.946, 5.768, 20.31], [8.919, 9.93, 17.372], [6.692, 8.539, 22.075], [2.044, 1.974, 15.924], [6.695, 3.29, 22.077], [6.56, 9.594, 18.383], [-0.308, 3.29, 22.074], [-0.305, 4.658, 20.6], [8.446, 7.243, 21.704], [8.446, 5.77, 20.313], [8.283, 4.317, 16.418], [8.519, 3.05, 17.909], [6.767, 1.902, 18.293], [6.828, 9.388, 15.481], [8.452, 1.552, 16.381], [1.026, 8.495, 14.742], [10.147, 5.798, 16.398], [1.697, 3.916, 12.179], [5.974, 7.498, 12.21], [9.918, 7.847, 14.3], [3.227, 4.369, 18.423]]}, "run_times": ["melt and quench of 2 cells with the learned potential PET-MAD, 64 runs (153 atoms): 3,004 to 7,152 s each on 4 vCPUs (AMD EPYC).", "r²SCAN relaxation, 128 runs (153 atoms): 80 to 699 s each on 16 vCPUs (AMD EPYC, Intel Xeon).", "HSE06 single point, 4 runs (153 atoms): 375 to 753 s each on 16 vCPUs (AMD EPYC, Intel Xeon)."]}